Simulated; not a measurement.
{"formula": "BaSrMnCu2As2O2", "space_group": "I4mm", "property": "Bader charges", "method": {"name": "r²SCAN, with Bader's analysis of the density", "program": "our DFT code", "known_error": "In our tests on over 100 crystals, our DFT code's and VASP's mean charges of an element differed by 0.01 e in the median, and by about 0.3 e at most, in perchlorates, where our DFT code's match a calculation with all the electrons."}, "notes": ["A Bader charge is not an oxidation state: in a salt it's usually smaller, and in an alloy it also counts how the atoms share the space.", "Our own script averages the atoms' charges, and gives any maximum of the density on a bond between two like atoms of a non-metal or metalloid to those atoms.", "Electrons between the atoms, as in an electride, count as an atom's unless the density has a maximum there.", "The remaining notes are on the crystal's structure and ground state.", "r²SCAN can give a metal moments that are too large, or that the real one lacks, and can choose the wrong order."], "structure": {"cell": {"a": 4.087, "c": 18.582}, "sites": [["Ba", "2a", 0, 0, 0], ["Sr", "2a", 0, 0, 0.1901], ["Mn", "2a", 0, 0, 0.6081], ["Cu", "4b", 0, 0.5, 0.338], ["As", "2a", 0, 0, 0.4098], ["As", "2a", 0, 0, 0.7648], ["O", "4b", 0, 0.5, 0.1028]], "relaxed_in": "r²SCAN", "starting_structure": "a calculated one from the Open Quantum Materials Database"}, "values": {"mean_charges_e": {"Ba": 1.41, "Sr": 1.49, "Mn": 1.42, "Cu": 0.18, "As": -0.96, "O": -1.37}, "mean_basin_volumes_Å3": {"Ba": 23.6, "Sr": 16.3, "Mn": 11.0, "Cu": 13.8, "As": 25.1, "O": 13.3}}, "ground_state": {"method": "r²SCAN", "program": "our DFT code", "energy_above_hull_meV_per_atom": 15, "magnetic_order": "ferromagnetic"}, "run_times": {"this_property": ["Our DFT code, r²SCAN single point with Bader charges (9 atoms, 576 k-points, spin-polarised): 2.1 min on 4 vCPUs (AMD EPYC)."]}}